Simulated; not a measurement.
{"formula": "BaAl2GeS6", "space_group": "P1", "property": "second-order optical susceptibility", "method": {"name": "r²SCAN perturbation theory to third order, for the electrons at low frequency with the ions held", "program": "The DFT code, with our own scripts for the figures over directions", "known_error": "In our tests on 17 crystals with gaps over 1.5 eV in r²SCAN, a main entry was typically 15% from the one measured with infrared light and at worst 3 times it, in NaNO₂, and small entries were far rougher."}, "notes": ["The response has local fields but no excitons, and keeps r²SCAN's own gap, which is about 3.4 eV on its k-mesh, though a mesh can miss the band edges.", "d is half of χ⁽²⁾, in Voigt's notation with x along a and y in the plane of a and b. Symmetry, and Kleinman's at low frequency, gives the entries that aren't listed, and all change sign in the inverted crystal.", "A powder's d is Kurtz and Perry's root mean square over orientations, which ignores phase matching. The largest d is a size, without its sign.", "Miller's ratio is the powder's d over the cube of the mean linear susceptibility.", "The remaining notes are on the crystal's structure and ground state.", "The gap in r²SCAN is typically 20 to 30% too narrow, by our tests."], "values": {"powder_d_pm_per_V": 9.17, "largest_d_with_pump_and_harmonic_polarised_alike_pm_per_V": 14.2, "light_polarised_for_that_d": "at θ = 79° from z and φ = 117° from x", "d_pm_per_V": {"d11": -10.3, "d23": 7.52, "d22": -7.36, "d12": 5.48, "d16": -4.85, "d31": 4.2, "d32": -3.87, "d33": -3.8, "d13": 3.07, "d14": 3.04}, "refractive_indices_for_light_polarised": {"at θ = 42° from z and φ = −124° from x": 2.17, "at θ = 73° from z and φ = 125° from x": 2.201, "at θ = 54° from z and φ = 22° from x": 2.241}, "miller_ratio_pm_per_V": 0.16}, "structure": {"cell": {"a": 6.237, "b": 6.273, "c": 6.379, "alpha": 99.54, "beta": 102.23, "gamma": 99.3}, "sites": [["Ba", "1a", 0, 0, 0], ["Al", "1a", 0.2039, 0.4771, 0.5888], ["Al", "1a", 0.4669, 0.6142, 0.1742], ["Ge", "1a", 0.6193, 0.1909, 0.4481], ["S", "1a", 0.1377, 0.5661, 0.2599], ["S", "1a", 0.2957, 0.1409, 0.5404], ["S", "1a", 0.4289, 0.7396, 0.8628], ["S", "1a", 0.5686, 0.2819, 0.1229], ["S", "1a", 0.7464, 0.8777, 0.4145], ["S", "1a", 0.8879, 0.4154, 0.7156]], "relaxed_in": "r²SCAN", "starting_structure": "a guess, made by putting other elements into another crystal's structure, and relaxing or resizing it with learned potentials"}, "ground_state": {"method": "r²SCAN", "program": "dft", "energy_above_hull_meV_per_atom": 6, "magnetic_order": "none"}, "run_times": {"this_property": ["r²SCAN DFPT Raman tensors and χ⁽²⁾ with their ground state (10 atoms, 3×3×3 k-mesh, 80-point k-mesh for the density and further k-points of its own for the field's response): 2.6 min on 16 vCPUs (Intel Xeon)."]}}